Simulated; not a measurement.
{"formula": "Rb2Zn2AsP", "space_group": "P-6m2", "property": "point defect", "of": {"defect": "Cr on Zn's site", "site": ["Zn", "1c", "1/3", "2/3", 0]}, "method": {"name": "DD-RSH-CAM supercell at one k-point, with the atoms held where r²SCAN+rVV10 left them after a search in PBEsol, and corrected for its size", "program": "Our DFT code for the hybrid's energies, with VASP 6.6.1 for the search and the defect's orbitals, our DFT code for the band gap and the permittivities, our DFT code for the step to the valence-band top, and pydefect 0.10.1 for the correction", "known_error": "Only four levels of V to Ni in semiconductors were checked, which were 0.5 eV from measured ones on average and up to 1.2. Any check of this hybrid's levels against measurement, here or in the notes, used r²SCAN's step from the supercell's highest filled level to the valence-band top. None was repeated with the hybrid's own step, which is used here. That step is calculated in our DFT code. Those checks against measurement, and any on this hybrid's levels in the notes, took its energies from VASP, and weren't repeated with our DFT code's, which are used here."}, "notes": ["Charges from +4 to −2 were calculated, in a supercell of 54 atoms whose images lie 10.8 Å apart. There, at one mean-value k-point, away from Γ, VASP relaxed 38 defect structures with PBEsol, and then, with r²SCAN+rVV10, the best at each charge that the defect held. A relaxation stops, often at its first step in the second functional, once it is predicted to gain under 4 meV more in the first or 8 meV in the second, and that gain is counted. One that runs out of steps may have up to 50 meV left. The size correction (after Kumagai and Oba) uses a static permittivity of 6.7 to 13.0 by axis. Of two sites it is on the one that is lowest at a charge of +4, by 0.59 eV in PBEsol. Its other charges were started only there, and on another site its levels may differ.", "Where Cr has a partly filled d or f shell, its levels are less sure, since its structures and spins come from semilocal functionals, and a hybrid too can misplace such a shell.", "Only the nearest neighbours are listed, so longer bonds may be left out."], "caution": "Some of these results are doubtful; see the notes after them.", "values": {"host_band_gap_eV": 1.42, "stable_charges": [0, -1], "transition_levels": [{"charges": "0/-1", "above_valence_band_eV": 1.39, "below_conduction_band_eV": 0.02}]}, "structure": {"cell": {"a": 4.144, "c": 10.777}, "sites": [["Rb", "2g", 0, 0, 0.2472], ["Zn", "1c", "1/3", "2/3", 0], ["Zn", "1f", "2/3", "1/3", 0.5], ["As", "1d", "1/3", "2/3", 0.5], ["P", "1e", "2/3", "1/3", 0]], "relaxed_in": "r²SCAN+rVV10", "starting_structure": "a calculated one from the Open Quantum Materials Database"}, "ground_state": {"method": "r²SCAN+rVV10", "program": "our DFT code", "energy_above_hull_meV_per_atom": 7, "magnetic_order": "none"}, "notes_on_the_results": {"notes": ["VASP then ran DD-RSH-CAM on five of the defect's structures and on the perfect cell, with the atoms held. Those are the states that were stable in r²SCAN or might become so, with any other spin that lay lowest in PBEsol but that neither of the two could hold, and the hybrid hasn't tested any other charge. The valence-band top is the perfect cell's highest level, moved by DD-RSH-CAM's own step from its k-point to the true top, and the gap of 1.4 eV is DD-RSH-CAM's by our DFT code. The step from the perfect cell's highest filled level to the valence-band top is 0.30 eV, by two DD-RSH-CAM runs in our DFT code on r²SCAN+rVV10's structures: the perfect supercell at its one k-point, and the crystal's own cell on a k-mesh. Having only one k-point shifts that level, usually downwards through the exact exchange, and counting the step from it cancels that error. DD-RSH-CAM's share of exact exchange falls from 100% at short range to 13% at long range, which is the inverse of the crystal's electronic permittivity, and is half way between at 0.4 Å. Our DFT code then ran each of VASP's DD-RSH-CAM supercells again, with its own PAW files, starting from VASP's spins, and sought no other spin. The hybrid's energies and forces, the potentials for its size corrections and the perfect cell's levels are all our DFT code's. VASP's runs give only the shapes and heights of the defect's orbitals, which decide whether a state counts, and the atoms' shares of the spin.", "As the Fermi level rises through the gap, the defect's charge goes from 0 to −1. (0/−1) lies 1.39 eV above the valence-band top and 0.02 eV below the conduction-band bottom. No positive state was found to be stable in the gap.", "Counting from the valence-band top, the study from r²SCAN+rVV10's energies, in HSE06's gap of 1.2 eV, has (0/−1) at 1.01 eV. That puts (0/−1) 0.17 eV below HSE06's conduction-band bottom.", "At a charge of 0, with four unpaired electrons and 94% of the atoms' spin on one Cr, it has 3 P at 2.42 to 2.46 Å, where Zn had 3 P at 2.39 Å. At a charge of −1, with five unpaired electrons and 91% of the atoms' spin on one Cr, it has 3 P at 2.46 Å, where Zn had 3 P at 2.39 Å.", "In DD-RSH-CAM some of the charge is in a band at a charge of +2, +1 and −2, so those are left out.", "The level (0/−1) lies so near the conduction-band bottom that the charge −1 may not be stable.", "The remaining notes are on the crystal's structure and ground state.", "At its size, the gap in r²SCAN+rVV10 is typically 20 to 40% too narrow, by our tests, and can be under half the real one."]}, "run_times": {"this_property": ["Our DFT code, r²SCAN DFPT permittivity and Born charges with their ground state (6 atoms, 192 k-points, 3,200-point k-mesh for the density and further k-points of its own for the field's response): 5.5 min on 4 vCPUs (Intel Xeon).", "Our DFT code, RPA@r²SCAN dielectric matrix at one q-point with its ground state (6 atoms, 4 k-points, 669 empty bands, 150 eV screening cutoff): 8 s on 16 vCPUs (Intel Xeon).", "Our DFT code, DD-RSH-CAM single point (6 atoms, 147 k-points): 37 s on 16 vCPUs (Intel Xeon).", "Our DFT code, DD-RSH-CAM's screened stand-in single point with band energies (6 atoms, 147 k-points, bands at 1 k-point): 56 s on 16 vCPUs (Intel Xeon).", "Our DFT code, r²SCAN single point, 2 runs (6 atoms): 12 s (324 k-points) and 13 s (108 k-points) on 4 vCPUs (Intel Xeon).", "Our DFT code, r²SCAN single point with band energies, 3 runs (6 atoms): from 11 s (192 k-points, bands at 3 k-points) to 33 s (192 k-points, bands at 87 k-points) on 4 vCPUs (Intel Xeon), summing to 56 s.", "Our DFT code, HSE06 single point with band energies (6 atoms, 147 k-points, bands at 1 k-point): 38 s on 16 vCPUs (Intel Xeon).", "Our DFT code, r²SCAN DFPT Γ-point phonons, permittivity and Born charges with their ground state (6 atoms, 192 k-points, 3,200-point k-mesh for the density and further k-points of its own for the field's response): 1.7 min on 16 vCPUs (Intel Xeon).", "pydefect, finite-size charge corrections, 47 runs: 1 to 3 s each on 4 vCPUs, summing to 1.7 min.", "Our DFT code, DD-RSH-CAM single point of the perfect supercell for the step to the valence-band top (54 atoms, 1 k-point): 21 s on 16 vCPUs (Intel Xeon).", "Our DFT code, DD-RSH-CAM single point with band edges for the step to the valence-band top (6 atoms, 147 k-points): 13 s on 16 vCPUs (Intel Xeon).", "Our DFT code, DD-RSH-CAM single point of a supercell, 6 runs (54 atoms, 1 k-point): from 2.0 min to 13 min (spin-polarised) on 4 vCPUs (Intel Xeon), summing to 43 min.", "Its runs, timed or not, include those on the perfect crystal, and the semilocal search for the defect's structures."]}}